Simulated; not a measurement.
{"formula": "C5H6ClNO5", "space_group": "P-1", "property": "band gap", "method": {"name": "HSE06, without phonons or spin–orbit coupling, but for the values that name the coupling", "program": "dft", "known_error": "In our tests on crystals of molecules or rare-gas atoms, HSE06's gap was 2 to 4.6 eV narrower than our G₀W₀'s and 3.8 narrower than one measured band gap, though 0.3 above one edge of absorption."}, "notes": ["Coordinates of k are in the reciprocal axes of the conventional cell."], "structure": {"cell": {"a": 5.048, "b": 8.094, "c": 8.948, "alpha": 99.46, "beta": 93.11, "gamma": 104.77}, "sites": [["C", "2i", 0.0347, 0.2642, 0.0732], ["C", "2i", 0.0334, 0.7472, 0.6257], ["C", "2i", 0.1279, 0.6408, 0.852], ["C", "2i", 0.1594, 0.1651, 0.1499], ["C", "2i", 0.1605, 0.6442, 0.6984], ["H", "2i", 0.0631, 0.2645, 0.9543], ["H", "2i", 0.0548, 0.7603, 0.5085], ["H", "2i", 0.2013, 0.0842, 0.3513], ["H", "2i", 0.2306, 0.5648, 0.9121], ["H", "2i", 0.287, 0.0866, 0.0999], ["H", "2i", 0.3863, 0.4851, 0.6743], ["O", "2i", 0.2097, 0.8146, 0.2939], ["O", "2i", 0.3102, 0.5572, 0.6146], ["O", "2i", 0.3329, 0.1286, 0.5932], ["O", "2i", 0.4165, 0.0835, 0.8446], ["O", "2i", 0.4885, 0.6307, 0.2055], ["N", "2i", 0.1189, 0.1633, 0.2966], ["Cl", "2i", 0.4887, 0.8099, 0.2663]], "relaxed_in": "r²SCAN+rVV10", "starting_structure": "a measured one from the Crystallography Open Database"}, "values": {"band_gap_eV": 4.01, "gap_type": "indirect", "valence_top_at": "zone-boundary point k = (0.5, 0, −0.5)", "conduction_bottom_at": "zone-boundary point k = (0, 0, 0.5)", "least_direct_gap_eV": 4.14, "least_direct_gap_at": "zone-boundary point k = (0, 0, 0.5)", "band_gap_with_spin_orbit_eV": 4.01}, "ground_state": {"method": "r²SCAN+rVV10", "program": "dft", "energy_above_hull_meV_per_atom": 628, "band_gap_eV": 3.18, "magnetic_order": "none"}, "notes_on_the_results": {"notes": ["Spin–orbit coupling doesn't change the gap in r²SCAN on this structure, and so is taken not to change HSE06's.", "The remaining notes are on the crystal's structure and ground state.", "Its volume ends 9% smaller than in the measured structure from which it began. The calculation leaves out thermal and zero-point expansion."]}, "run_times": {"this_property": ["HSE06 single point with band energies (36 atoms, 16 k-points, bands at 4 k-points): 14 s on 16 vCPUs (AMD EPYC).", "r²SCAN single point, 2 runs (36 atoms): 7 s (30 k-points) and 13 s (128 k-points) on 16 vCPUs (AMD EPYC).", "r²SCAN single point with band energies, 2 runs (36 atoms, 30 k-points): 12 s (bands at 21 k-points) and 17 s (bands at 112 k-points) on 16 vCPUs.", "r²SCAN+SOC single point with band energies (36 atoms, 30 k-points, with a search for the band edges over many further k-points): 21 s on 16 vCPUs (Intel Xeon).", "Together these used 22 vCPU-minutes.", "Of these, the runs added for a study of the band edges with spin–orbit coupling (methods run: r²SCAN, r²SCAN+SOC) used 19 vCPU-minutes.", "A calculation may also rest on runs that weren't added for it."]}}